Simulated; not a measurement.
{"formula": "La3MgPt", "space_group": "C2/m", "property": "orbital make-up of the electronic states", "method": {"name": "r²SCAN, with Löwdin's projections of the states", "program": "our DFT code", "known_error": "In our tests on 61 crystals, our DFT code and VASP agreed within 0.05 eV on a centre and 1 point on a share nine times in ten, but another choice of orbitals often changes a share by 10 to 60% of itself, and typically moves a centre by 0.1 eV, or by 0.3 for an early metal's d and 0.7 for a metal's p."}, "notes": ["Our DFT code projects the states on free atoms' orbitals, made orthogonal by Löwdin's method, and our own script averages over energy, so counts and shares are approximate.", "A shell's centre is the mean energy of the middle 80% of its filled states, over all its element's atoms, and its marks are the means around their 10% and 90% points. Its count includes its share of the bonds, so a formally empty shell has one too.", "Energies are from the Fermi level, and states are counted down to −12 eV, or −17 for La 5d. A shell may have gaps between its marks, so its centre is a mean and needn't be a level. Weight in a distant band can pull a mark far out, and the centre too.", "Densities of states are of both spins, and are converged to about 5%, except beside narrow peaks and in dips. Those at the Fermi level are averaged over about 0.1 eV, so beside a steep edge they take in its tail.", "The rest of the states lies in shells that aren't named, such as most elements' outer s, or in no orbital, as between the atoms. Most metals' empty p shells aren't projected on, so their neighbours' counts and shares take in part of that weight.", "The d shell of La is wide enough to take in part of the neighbours' states, so its weight in the filled states and at the Fermi level can be too high.", "The f shell of La is empty in the free atom, so its count is mixed in from other states, and its weight in the filled states and at the Fermi level depends much on the projection.", "These states are calculated without spin–orbit coupling, which would split Pt 5d."], "structure": {"cell": {"a": 10.319, "b": 7.244, "c": 9.534, "beta": 120.95}, "sites": [["La", "4i", 0.0827, 0, 0.7625], ["La", "4i", 0.2968, 0, 0.1953], ["La", "4i", 0.2974, 0, 0.5877], ["Mg", "4g", 0, 0.3003, 0], ["Pt", "4h", 0, 0.2831, 0.5]], "relaxed_in": "r²SCAN", "starting_structure": "a calculated one from the Alexandria database"}, "values": {"filled_shells": {"La 5d": {"electrons_per_atom": 2.4, "centre_eV": -1.54, "lower_mark_eV": -4.0, "upper_mark_eV": -0.2}, "La 4f": {"electrons_per_atom": 0.1, "centre_eV": -1.69, "lower_mark_eV": -3.9, "upper_mark_eV": -0.1}, "Pt 5d": {"electrons_per_atom": 8.8, "centre_eV": -3.65, "lower_mark_eV": -4.2, "upper_mark_eV": -2.9}}, "states_at_the_fermi_level_per_eV_per_atom": 0.9, "mean_states_per_eV_per_atom_in_ranges_from_the_fermi_level": {"−1.5 to 0 eV": 0.87, "−0.3 to 0 eV": 0.87, "0 to 0.3 eV": 0.96, "0 to 1.5 eV": 1.38}, "shares_at_the_fermi_level_percent": {"La 5d": 72, "La 4f": 7, "Pt 5d": 3, "the rest": 18}, "states_at_the_fermi_level_per_eV_per_atom_of_its_element": {"La 5d": 1.07, "La 4f": 0.1, "Pt 5d": 0.15}}, "ground_state": {"method": "r²SCAN", "program": "our DFT code", "energy_above_hull_meV_per_atom": 70, "magnetic_order": "none"}, "notes_on_the_results": {"notes": ["Within 1.5 eV of the Fermi level the density of states, per eV and atom and averaged over about 0.1 eV, is highest (1.96) at the upper end of that range. Within 1.5 eV of the Fermi level it is lowest (0.55) at −1.20 eV."]}, "run_times": {"this_property": ["Our DFT code, r²SCAN single point with density of states (10 atoms, 7×7×7 k-mesh, 12×12×12 k-mesh for the density of states): 80 s on 16 vCPUs (AMD EPYC)."]}}